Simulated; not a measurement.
{"formula": "LaAlO3", "space_group": "R-3c", "property": "point defect", "of": {"defect": "interstitial H"}, "method": {"name": "DD-RSH-CAM supercell at one k-point, with the atoms relaxed from where r²SCAN left them after a search in PBEsol, and corrected for its size, with r²SCAN's changes of energy in a larger supercell of 200 atoms", "program": "VASP 6.6.1, with our DFT code for the band gap and the permittivities, and pydefect 0.10.1 for the correction", "known_error": "Hydrogen's levels were 0.13 eV from measured ones on average in eight semiconductors, though in wide gaps it came out deep where a shallow state is also seen; those tests had no larger supercell and no relaxation in the hybrid."}, "notes": ["Charges from +1 to −1 were calculated, in a supercell of 80 atoms whose images lie 10.7 Å apart. There, at one mean-value k-point, away from Γ, VASP relaxed eleven defect structures with PBEsol, and then, with r²SCAN, the best at each charge that the defect held. A relaxation stops, often at its first step in the second functional, once it is predicted to gain under 4 meV more in the first or 8 meV in the second, and that gain is counted. One that runs out of steps may have up to 50 meV left. The size correction (after Kumagai and Oba) uses a static permittivity of 26 to 29 by axis.", "Only its likeliest places were calculated, so a lower one may have been missed. Only the nearest neighbours are listed, so longer bonds may be left out.", "In our tests on nine oxides of Zn, Cd or main-group metals, DD-RSH-CAM's gap was always wider than the measured one, by 0.7 eV on average. So this gap may be too wide, and levels may lie nearer one edge or both than is given.", "The remaining notes are on the crystal's structure and ground state.", "The gap in r²SCAN is typically 20 to 30% too narrow, by our tests."], "caution": "Some of these results are doubtful; see the notes after them.", "structure": {"cell": {"a": 5.368, "c": 13.11}, "sites": [["La", "6a", 0, 0, 0.25], ["Al", "6b", 0, 0, 0], ["O", "18e", 0.4704, 0, 0.25]], "relaxed_in": "r²SCAN", "starting_structure": "a measured one from the Crystallography Open Database"}, "values": {"host_band_gap_eV": 6.46, "stable_charges": null, "transition_levels": [{"charges": "+1/-1", "above_valence_band_eV": null, "below_conduction_band_eV": null}]}, "ground_state": {"method": "r²SCAN", "program": "our DFT code", "energy_above_hull_meV_per_atom": 0, "magnetic_order": "none"}, "notes_on_the_results": {"notes": ["VASP then relaxed the perfect cell and three of the defect's structures in DD-RSH-CAM, on the same lattice. The perfect cell's atoms moved by up to 0.03 Å, which gained 0.04 eV, and the defect's structures were given the same moves beforehand. The valence-band top is the perfect cell's highest level, moved by r²SCAN's step from its k-point to the true top. The gap of 6.46 eV is DD-RSH-CAM's by our DFT code on r²SCAN's structure, plus the 0.12 eV by which relaxing widened it at the cell's k-point. DD-RSH-CAM's share of exact exchange falls from 100% at short range to 23% at long range, which is the inverse of the crystal's electronic permittivity, and is half way between at 0.3 Å.", "With r²SCAN, VASP also relaxed the states that are stable or nearly so in a larger supercell, of 200 atoms whose images lie 14.2 Å apart, and corrected them likewise. That changed their energies by 0.00 eV at +1 and −0.03 eV at −1. DD-RSH-CAM wasn't run in that cell, and its energies at those charges are given the same changes.", "As the Fermi level rises through the gap, the defect's charge seems to go from +1 to −1. (+1/−1) isn't settled: at a charge of 0, the search for a trapped electron found only one that has at most a quarter of its orbital on any one atom, and whose depth this method can't give. Such a carrier can still be a small polaron that one atom shares with its neighbours. By r²SCAN or r²SCAN+rVV10, with the self-interaction taken out, most that we examined had over two thirds of their orbital on seven atoms. Whatever that state's energy, the charges +1 and −1 cross 5.15 eV above the valence-band top and 1.31 eV below the conduction-band bottom, so the donor level is at least that deep. The charge of −1 may not be stable at all, since the state at a charge of 0 may lie lower.", "Counting from the valence-band top, the study from r²SCAN's energies, in HSE06's gap of 5.3 eV, has (+1/−1) unsettled at 4.20 eV.", "At a charge of +1, it has 1 O at 0.97 Å. At a charge of −1, it has 2 La at 1.96 Å and 4 O at 2.09 to 2.13 Å.", "The defect's own relaxation in DD-RSH-CAM gained 0.04 eV at +1 and 0.04 eV at −1.", "From H₂ gas at 1000 K and 1 bar, whatever else that would form, H⁺ costs −1.82 eV with the Fermi level at the valence-band top.", "Much of the conduction-band bottom lies on La, whose 4f levels r²SCAN misplaces, so the defect's levels are less sure than usual.", "These further numbers aren't settled. A state at a charge of 0 isn't counted, since a carrier is held only weakly or loosely, and a distortion that wasn't calculated might trap it. If it is counted, then by DD-RSH-CAM's own states, at +1, 0 and −1, the metastable (+1/0) lies 0.26 eV below the conduction-band bottom, and the uncounted state at a charge of 0 misses being stable by 1.06 eV."]}, "run_times": {"this_property": ["Our DFT code, r²SCAN DFPT permittivity and Born charges with their ground state (10 atoms, 108 k-points, further k-points of its own for the field's response): 36 s on 4 vCPUs (Intel Xeon).", "Our DFT code, RPA@r²SCAN dielectric matrix at one q-point with its ground state (10 atoms, 4 k-points, 979 empty bands, 150 eV screening cutoff): 6 s on 16 vCPUs (Intel Xeon).", "Our DFT code, DD-RSH-CAM single point (10 atoms, 4×4×4 k-mesh): 28 s on 16 vCPUs (AMD EPYC).", "Our DFT code, DD-RSH-CAM's screened stand-in single point with band energies (10 atoms, 4×4×4 k-mesh, bands at 1 k-point): 19 s on 16 vCPUs (AMD EPYC).", "Our DFT code, r²SCAN single point (10 atoms, 108 k-points): 4 s on 4 vCPUs (AMD EPYC).", "Our DFT code, HSE06 single point with band energies (10 atoms, 4×4×4 k-mesh, bands at 1 k-point): 13 s on 16 vCPUs (AMD EPYC).", "Our DFT code, r²SCAN single point with band energies (10 atoms, 6×6×6 k-mesh, bands at 4 k-points): 5 s on 4 vCPUs (AMD EPYC).", "Our DFT code, r²SCAN DFPT Γ-point phonons, permittivity and Born charges with their ground state (10 atoms, 108 k-points, further k-points of its own for the field's response): 20 s on 16 vCPUs (Intel Xeon).", "pydefect, finite-size charge corrections, 19 runs: 2 to 4 s each on 4 vCPUs, summing to 55 s.", "Its runs, timed or not, include those on the perfect crystal, and the semilocal search for the defect's structures."]}}